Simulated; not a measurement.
{"formula": "MnV2Se2S2", "space_group": "C2/m", "property": "relaxed structure and formation energy", "method": {"name": "r²SCAN", "program": "dft", "known_error": "On compounds other than oxides and halides in our tests, it missed measured formation enthalpies by 0.06 eV per atom and volumes by 1.6% on average. Its competing phases and elements may have used any of our builds. Put on one zero, their energies agreed within 0.13 meV per atom in nine of ten, but about one magnetic run in fifty ended in another state."}, "notes": ["A learned potential took the relaxation's first steps, and DFT finished it. No distortion of lower symmetry was looked for, except any that an order of spins or orbitals brings, so the crystal may be unstable against one.", "The hull is built from a list of measured and predicted phases of these elements, in the same method. Most of those were relaxed by a learned potential and then loosely by DFT, which in a few left the potential's cell as it was.", "In our tests the cohesive energies of 22 transition metals missed by 0.4 eV per atom on average, and a compound carries its elements' errors in proportion.", "Our list of phases has no other structure of this formula, so none was compared.", "r²SCAN can choose the wrong magnetic order, or give one to a crystal that really has none."], "caution": "Some of these results are doubtful; see the notes after them.", "values": {"formation_energy_eV_per_atom": -1.07, "energy_above_hull_meV_per_atom": 37, "cohesive_energy_eV_per_atom": 4.43, "band_gap_eV": 0.2, "gap_is_direct": false, "least_direct_gap_eV": 0.28, "density_g_per_cm3": 4.85, "volume_Å3_per_atom": 18.54, "magnetic_order": "ferrimagnetic", "kind_of_order_is_decided_in_this_method": false, "net_moment_μB_per_formula_unit": 1.0, "dimensions_of_bonding": 3, "is_polar": false, "nearest_neighbours_Å": {"V–Se": 2.47, "V–S": 2.51, "Mn–S": 2.61}, "neighbours": {"Mn": "4 S at 2.61 Å, 2 Se at 2.63 Å and 2 V at 3.06 Å [MnS₄Se₂ octahedron, angles 85 to 95°]", "V": "3 Se (1 at 2.47 and 2 at 2.50 Å), 3 S (2 at 2.51 and 1 at 2.52 Å), 1 Mn at 3.06 Å and 2 V at 3.25 Å [VSe₃S₃ octahedron, angles 81 to 98°]", "Se": "3 V (1 at 2.47 and 2 at 2.50 Å) and 1 Mn at 2.63 Å", "S": "3 V (2 at 2.51 and 1 at 2.52 Å) and 2 Mn at 2.61 Å"}, "shortest_distances_of_other_pairs_Å": {"Mn–Mn": 3.57}, "lowest_mixture_of_other_formulas": [{"formula": "V3S4", "space_group": "C2/m", "share_of_atoms": 0.5, "formation_energy_eV_per_atom": -1.304, "structure_is_from": "the Materials Project"}, {"formula": "MnSe", "space_group": "F-43m", "share_of_atoms": 0.229, "formation_energy_eV_per_atom": -0.94, "structure_is_from": "the Materials Project"}, {"formula": "V5Se8", "space_group": "C2/m", "share_of_atoms": 0.186, "formation_energy_eV_per_atom": -0.98, "structure_is_from": "the Materials Project"}, {"formula": "MnSe2", "space_group": "P-3m1", "share_of_atoms": 0.086, "formation_energy_eV_per_atom": -0.675, "structure_is_by_analogy": true}], "energy_above_that_mixture_meV_per_atom": 37}, "structure": {"cell": {"a": 13.072, "b": 3.572, "c": 6.083, "beta": 113.93}, "sites": [["Mn", "2a", 0, 0, 0], ["V", "4i", 0.2543, 0, 0.2806], ["Se", "4i", 0.118, 0, 0.4681], ["S", "4i", 0.3564, 0, 0.0077]], "relaxed_in": "r²SCAN", "before_relaxation": {"source": "a calculated one from the Open Quantum Materials Database", "space_group": "C2/m", "cell": {"a": 13.083, "b": 3.328, "c": 6.018, "beta": 115.13}, "sites": [["Mn", "2a", 0, 0, 0], ["V", "4i", 0.2512, 0, 0.2986], ["Se", "4i", 0.109, 0, 0.462], ["S", "4i", 0.356, 0, 0.0123]]}}, "notes_on_the_results": {"notes": ["Through its 2 Se and 4 S, Mn shares faces with 2 V, edges with 2 Mn, and corners with 12 V. Through its 3 Se and 3 S, V shares a face with 1 Mn, edges with 6 V, and corners with 6 Mn.", "The formation energy is relative to antiferromagnetic δ-Mn (lower in r²SCAN than its usual form), bcc V, trigonal Se and orthorhombic S₈.", "The MnSe in the mixture lies 40 meV per atom below its usual form, which is in space group Fm-3m (COD 1541251).", "The MnSe₂ in the mixture lies 46 meV per atom below a measured form, which is in space group Pa-3 (COD 1010097).", "The magnetic order is undecided, since the lowest states are too close to rank with confidence.", "The gap depends on the order: in r²SCAN and on the same k-points, another state, with opposed spins and no net moment, has a gap that is 0.15 eV wider.", "The band gap is indirect, from a point near k = (1, 0.22, 0) to the zone-boundary point k = (1, 0, 0). Both edges of the gap belong to the minority spin. The least direct gap within one spin lies at a point near k = (1, 0.18, 0). Here k is in the reciprocal axes of the conventional cell.", "Calculated moments can open a gap as narrow as this crystal's in one that is really a metal, as r²SCAN's do in TaSe₂, though a real gap may also be wider."]}, "run_times": {"relaxation_and_ground_state": ["The learned potential PET-OMat, first guess at the structure, which DFT may not use (7 atoms): 10 s on 4 vCPUs (AMD EPYC).", "r²SCAN single point, 17 runs (spin-polarised): from 8 s (7 atoms, 96 k-points, light settings) to 32 s (7 atoms, 288 k-points) on 4 vCPUs (Intel Xeon), summing to 4.2 min.", "r²SCAN single point, 11 runs (spin-polarised): from 3 s (14 atoms, 48 k-points, light settings) to 13 s (14 atoms, 144 k-points, light settings) on 16 vCPUs, summing to 76 s.", "r²SCAN relaxation, 6 runs (spin-polarised): from 8 s (7 atoms, 128 k-points, 2 steps) to 20 s (14 atoms, 180 k-points, 7 steps) on 16 vCPUs, summing to 98 s.", "r²SCAN single point with band energies, 2 runs (7 atoms, 432 k-points, spin-polarised): 9 s (bands at 284 k-points) and 12 s (bands at 22 k-points) on 16 vCPUs (AMD EPYC).", "Together these used 69 vCPU-minutes."]}}